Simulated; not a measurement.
{"formula": "HfN", "space_group": "Fm-3m", "property": "dilute substitutional solute", "of": {"solute": "Sn"}, "method": {"name": "r²SCAN supercell, relaxed in a fixed cell and corrected for its strain", "program": "dft", "known_error": "In pure non-magnetic metals, plain r²SCAN missed 22 measured heats of solution by 0.13 eV on average and up to 0.5, 32 changes of volume by 0.6 Å³ and up to 3.8, with transition metals' the worst, and 18 bindings with a vacancy by 0.07 eV and up to 0.2, and all three heats at saturation were 0.3 to 0.7 eV too high; no compound was checked."}, "notes": ["One atom of Sn took the place of one of Hf or N in a supercell of 54 atoms that repeats every 9.6 Å, and the atoms were relaxed in the fixed cell. Each of two unlike sites was calculated.", "No site between the atoms was calculated. Each relaxation kept its starting symmetry, so a lower form with less would have been missed. Zero-point motion and the entropy of vibrations are left out.", "The values leave out spin–orbit coupling.", "The remaining notes are on the crystal's structure and ground state.", "A real form can lie above another if it is made at high pressure or temperature. DFT can also misrank two forms, as r²SCAN puts rutile above anatase, and hcp Co above bcc."], "caution": "The crystal's structure or ground state is in some doubt; see the notes after the results.", "structure": {"cell": {"a": 4.525}, "sites": [["Hf", "4a", 0, 0, 0], ["N", "4b", 0.5, 0.5, 0.5]], "relaxed_in": "r²SCAN", "starting_structure": "a measured one from the Crystallography Open Database"}, "values": {"replaces": "Hf", "heat_of_solution_from_its_element_eV": 5.28, "chemical_potential_of_the_replaced_atom_for_that_heat_from_its_element_eV": -1.16, "heat_of_solution_at_saturation_eV": 5.28, "change_of_volume_Å3_per_solute_atom": 3.6}, "ground_state": {"method": "r²SCAN", "program": "dft", "energy_above_hull_meV_per_atom": 39, "magnetic_order": "none"}, "notes_on_the_results": {"notes": ["Its heat of solution on Hf is 5.28 eV, counted from grey Sn (space group Fd-3m). That is for the growth of the host that favours the solute most, with a chemical potential, counted from the element at 0 K, of −1.16 eV for Hf, in equilibrium with solid Hf₁₁N₁₂ from OQMD. It would be 7.66 eV on N, in the growth that favours each. So those differences aren't site preferences. In a growth in which the host is poorest in Hf, the Sn prefers the site of Hf to that of N by 3.01 eV. In a growth in which the host is poorest in N, the Sn prefers the site of Hf to that of N by 1.75 eV. None of the compounds of Sn that were calculated would form first in that growth, so the heat at saturation is the same. The higher that is, the less dissolves. r²SCAN puts grey tin about 0.1 eV too low beside the metal, which raises a heat that is counted from it.", "Relaxing moves the nearest atoms: 6 N by 0.02 Å inwards on average. By the cell's stress and the host's bulk modulus, each atom of Sn would swell the crystal by 3.6 Å³, or 31% of a mean atom's volume. For the fixed cell's strain, 0.01 eV has been taken off its energy there. No moment was put on the solute.", "The remaining notes are on the crystal's structure and ground state.", "The crystal lies 39 meV per atom above another structure of this formula, one from OQMD in space group P6_3/mmc."]}, "run_times": {"this_property": ["Choice of a supercell: 3 s on 16 vCPUs (AMD EPYC).", "r²SCAN single point, 3 runs (2 atoms, 18×18×18 k-mesh): 5 to 7 s each on 4 vCPUs (AMD EPYC), summing to 17 s.", "r²SCAN single point, 2 runs (54 atoms, 6×6×6 k-mesh): 35 to 37 s each on 16 vCPUs (AMD EPYC).", "r²SCAN relaxation in a fixed cell, 4 runs (54 atoms, 3×3×3 k-mesh): from 15 s (4 steps) to 22 s (6 steps) on 16 vCPUs (AMD EPYC), summing to 73 s.", "Together these used 41 vCPU-minutes.", "Its runs, timed or not, include those on the perfect crystal, but not any shared ones behind its elements' energies and its competing phases."]}}